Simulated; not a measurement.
{"formula": "CuScSnSe2S", "space_group": "Cmcm", "property": "infrared spectrum", "method": {"name": "r²SCAN, from the harmonic vibrations at Γ and the Born charges", "program": "dft", "known_error": "In our tests of r²SCAN on 200 measured infrared and Raman lines of 41 crystals, half of the frequencies were within 1.6% and nine in ten within 7%, soft ones worst, but no intensity was compared with a measurement."}, "notes": ["By symmetry, the optical modes are 5Ag + 4B1g + B2g + 5B3g, seen in Raman spectra alone; 6B1u + 6B2u + 4B3u, seen in infrared spectra alone; and 2Au, seen in neither.", "Only a few kinds of bond are examined in naming a mode's motion, so it may also stretch others.", "The lines are at their harmonic, transverse frequencies, and a negative one is imaginary. Stability away from Γ wasn't calculated. Intensities are areas, averaged over directions and for a mole of the formula as it's written. A relative one has the largest as 100, and is null where symmetry forbids the line. Brackets give the direction of the field that is absorbed. Only the main shares of the kinetic energy are given.", "The values leave out spin–orbit coupling.", "The remaining notes are on the crystal's structure and ground state.", "r²SCAN puts Cu's and Ag's filled d levels too high, so such a compound's gap is typically 0.6 to 1.1 eV too narrow, and can close."], "caution": "Some of these results are doubtful; see the notes after them.", "values": {"infrared_active_lines": 16, "strongest_line_cm-1": null, "as_calculated_for_the_unstable_structure": {"strongest_line_cm-1": 173, "its_intensity_km_per_mol": 677, "total_intensity_km_per_mol": 3789, "highest_polar_longitudinal_frequency_cm-1": 294, "lines": [{"frequency_cm-1": -54, "symmetry": "B3u (∥ a)", "relative_intensity": 54, "raman_active": false, "kinetic_energy": "Sn 69%, Se 23%"}, {"frequency_cm-1": -49, "symmetry": "B1u (∥ c)", "relative_intensity": 55, "raman_active": false, "kinetic_energy": "Sn 70%, Se 19%"}, {"frequency_cm-1": -49, "symmetry": "B1g", "relative_intensity": null, "raman_active": true, "kinetic_energy": "Sn 99%"}, {"frequency_cm-1": 49, "symmetry": "Ag", "relative_intensity": null, "raman_active": true, "kinetic_energy": "Sn 94%"}, {"frequency_cm-1": 56, "symmetry": "B3g", "relative_intensity": null, "raman_active": true, "kinetic_energy": "Sn 92%"}, {"frequency_cm-1": 65, "symmetry": "B2u (∥ b)", "relative_intensity": 83, "raman_active": false, "kinetic_energy": "Sn 66%, Se 29%"}, {"frequency_cm-1": 69, "symmetry": "Au", "relative_intensity": null, "raman_active": false, "kinetic_energy": "Se 83%, Sc 17%"}, {"frequency_cm-1": 74, "symmetry": "B1u (∥ c)", "relative_intensity": 7, "raman_active": false, "kinetic_energy": "Se 78%"}, {"frequency_cm-1": 82, "symmetry": "B1g", "relative_intensity": null, "raman_active": true, "kinetic_energy": "Cu 85%"}, {"frequency_cm-1": 86, "symmetry": "B3u (∥ a)", "relative_intensity": 0, "raman_active": false, "kinetic_energy": "Cu 69%, Se 21%"}, {"frequency_cm-1": 93, "symmetry": "Ag", "relative_intensity": null, "raman_active": true, "kinetic_energy": "Cu 52%, Se 34%"}, {"frequency_cm-1": 93, "symmetry": "B3g", "relative_intensity": null, "raman_active": true, "kinetic_energy": "Cu 57%, Se 41%"}, {"frequency_cm-1": 107, "symmetry": "B2u (∥ b)", "relative_intensity": 1, "raman_active": false, "kinetic_energy": "Se 55%, Cu 38%"}, {"frequency_cm-1": 115, "symmetry": "B1g", "relative_intensity": null, "raman_active": true, "kinetic_energy": "Se 98%"}, {"frequency_cm-1": 121, "symmetry": "B2g", "relative_intensity": null, "raman_active": true, "kinetic_energy": "Se 100%"}, {"frequency_cm-1": 131, "symmetry": "B1u (∥ c)", "relative_intensity": 5, "raman_active": false, "kinetic_energy": "Sc 42%, Cu 34%, S 18%"}, {"frequency_cm-1": 134, "symmetry": "B3g", "relative_intensity": null, "raman_active": true, "kinetic_energy": "Se 88%"}, {"frequency_cm-1": 152, "symmetry": "Ag", "relative_intensity": null, "raman_active": true, "kinetic_energy": "Se 97%"}, {"frequency_cm-1": 171, "symmetry": "B1u (∥ c)", "relative_intensity": 44, "raman_active": false, "kinetic_energy": "Se 41%, Cu 34%, Sc 24%", "motion": "stretches Cu–Se"}, {"frequency_cm-1": 171, "symmetry": "Au", "relative_intensity": null, "raman_active": false, "kinetic_energy": "Sc 83%, Se 17%"}, {"frequency_cm-1": 172, "symmetry": "B2u (∥ b)", "relative_intensity": 0, "raman_active": false, "kinetic_energy": "Se 42%, Cu 37%, Sc 20%", "motion": "stretches Cu–Se"}, {"frequency_cm-1": 173, "symmetry": "B3u (∥ a)", "relative_intensity": 100, "raman_active": false, "kinetic_energy": "Sc 82%, Se 17%"}, {"frequency_cm-1": 190, "symmetry": "Ag", "relative_intensity": null, "raman_active": true, "kinetic_energy": "Se 54%, Cu 40%", "motion": "stretches Cu–Se"}, {"frequency_cm-1": 190, "symmetry": "B3g", "relative_intensity": null, "raman_active": true, "kinetic_energy": "Se 60%, Cu 37%", "motion": "stretches Cu–Se"}, {"frequency_cm-1": 221, "symmetry": "B2u (∥ b)", "relative_intensity": 0, "raman_active": false, "kinetic_energy": "S 43%, Sc 28%, Se 24%"}, {"frequency_cm-1": 230, "symmetry": "B1u (∥ c)", "relative_intensity": 8, "raman_active": false, "kinetic_energy": "Sc 79%, Se 16%"}, {"frequency_cm-1": 241, "symmetry": "Ag", "relative_intensity": null, "raman_active": true, "kinetic_energy": "S 84%"}, {"frequency_cm-1": 242, "symmetry": "B2u (∥ b)", "relative_intensity": 50, "raman_active": false, "kinetic_energy": "Sc 84%"}, {"frequency_cm-1": 245, "symmetry": "B1u (∥ c)", "relative_intensity": 83, "raman_active": false, "kinetic_energy": "S 69%, Sc 26%"}, {"frequency_cm-1": 250, "symmetry": "B1g", "relative_intensity": null, "raman_active": true, "kinetic_energy": "S 85%", "motion": "stretches Cu–S"}, {"frequency_cm-1": 251, "symmetry": "B2u (∥ b)", "relative_intensity": 34, "raman_active": false, "kinetic_energy": "Sc 50%, S 40%"}, {"frequency_cm-1": 252, "symmetry": "B3u (∥ a)", "relative_intensity": 35, "raman_active": false, "kinetic_energy": "S 83%", "motion": "stretches Cu–S"}, {"frequency_cm-1": 271, "symmetry": "B3g", "relative_intensity": null, "raman_active": true, "kinetic_energy": "S 95%"}]}}, "structure": {"cell": {"a": 3.887, "b": 13.186, "c": 9.775}, "sites": [["Cu", "4c", 0, 0.4755, 0.25], ["Sc", "4a", 0, 0, 0], ["Sn", "4c", 0, 0.7403, 0.25], ["Se", "8f", 0, 0.3604, 0.0574], ["S", "4c", 0, 0.0724, 0.25]], "relaxed_in": "r²SCAN", "starting_structure": "a calculated one from the Open Quantum Materials Database"}, "ground_state": {"method": "r²SCAN", "program": "dft", "energy_above_hull_meV_per_atom": 61, "magnetic_order": "none"}, "notes_on_the_results": {"notes": ["The second strongest line, at 245 cm⁻¹, is 83% as strong as the strongest, so a small error could make them change places. No line or strength counts as a value, since the structure is unstable.", "The Born charges, as means over directions and each element's atoms, are 0.66 for Cu, 4.29 for Sc, 5.17 for Sn, −3.44 for Se and −3.25 for S. A line's dipole needn't follow from the mean Born charges, since their principal values run from 0.43 to 1.00 for Cu and from −4.03 to −2.57 for Se.", "An imaginary frequency means that in r²SCAN the crystal would distort along that vibration. Moving the atoms along the vibration at 54i cm⁻¹ would lower the space group to Ama2."]}, "run_times": {"this_property": ["r²SCAN DFPT Γ-point phonons, permittivity and Born charges with their ground state (12 atoms, 96 k-points, further k-points of its own for the field's response): 2.5 min on 16 vCPUs (Intel Xeon)."]}}